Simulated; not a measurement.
{"formula": "La4Y3ScS8", "space_group": "R-3m", "property": "relaxed structure and formation energy", "method": {"name": "r²SCAN", "program": "dft", "known_error": "On compounds other than oxides and halides in our tests, it missed measured formation enthalpies by 0.06 eV per atom and volumes by 1.6% on average. Its competing phases and elements may have used any of our builds. Put on one zero, their energies agreed within 0.13 meV per atom in nine of ten, but about one magnetic run in fifty ended in another state."}, "notes": ["A learned potential took the relaxation's first steps, and DFT finished it. No distortion of lower symmetry was looked for, except any that an order of spins or orbitals brings, so the crystal may be unstable against one.", "The hull is built from a list of measured and predicted phases of these elements, in the same method. Most of those were relaxed by a learned potential and then loosely by DFT, which in a few left the potential's cell as it was.", "In our tests the cohesive energies of 22 transition metals missed by 0.4 eV per atom on average, and a compound carries its elements' errors in proportion.", "The states at the Fermi level are averaged over about 0.1 eV.", "A label such as La1 counts that element's sites, in the structure's order.", "Our list of phases has no other structure of this formula, so none was compared."], "values": {"formation_energy_eV_per_atom": -2.318, "energy_above_hull_meV_per_atom": 17, "cohesive_energy_eV_per_atom": 5.8, "band_gap_eV": 0.0, "states_at_fermi_level_per_eV_per_atom": 0.48, "unenhanced_sommerfeld_coefficient_mJ_per_K2_per_mol_of_atoms": 1.13, "density_g_per_cm3": 5.12, "volume_Å3_per_atom": 22.79, "magnetic_order": "none", "dimensions_of_bonding": 3, "is_polar": false, "nearest_neighbours_Å": {"Sc–S": 2.69, "Y–S": 2.75, "La–S": 2.92}, "neighbours": {"La1": "6 S at 2.99 Å and 6 La at 3.97 Å [LaS₆ octahedron, angles 86 to 94°]", "La2": "6 S at 2.92 Å and 6 La at 3.97 Å [LaS₆ octahedron, angles 83 to 97°]", "Y": "6 S (2 at 2.75 and 4 at 2.76 Å) [YS₆ octahedron, angles 85 to 95°]", "Sc": "6 S at 2.69 Å [ScS₆ octahedron]", "S1": "3 Y at 2.75 Å and 3 La at 2.92 Å", "S2": "1 Sc at 2.69 Å, 2 Y at 2.76 Å and 3 La (2 at 2.92 and 1 at 2.99 Å)"}, "shortest_distances_of_other_pairs_Å": {"Y–Y": 3.97, "Y–Sc": 3.97}, "lowest_mixture_of_other_formulas": [{"formula": "LaYS2", "space_group": "R-3m", "share_of_atoms": 0.75, "formation_energy_eV_per_atom": -2.354, "structure_is_by_analogy": true}, {"formula": "LaS", "space_group": "Fm-3m", "share_of_atoms": 0.125, "formation_energy_eV_per_atom": -2.435, "structure_is_from": "the Materials Project"}, {"formula": "ScS", "space_group": "P6_3/mmc", "share_of_atoms": 0.125, "formation_energy_eV_per_atom": -2.123, "structure_is_by_analogy": true}], "energy_above_that_mixture_meV_per_atom": 17}, "structure": {"cell": {"a": 7.935, "c": 20.061}, "sites": [["La", "3a", 0, 0, 0], ["La", "9e", 0.5, 0, 0], ["Y", "9d", 0.5, 0, 0.5], ["Sc", "3b", 0, 0, 0.5], ["S", "6c", 0, 0, 0.2427], ["S", "18h", 0.1626, 0.8374, 0.5743]], "relaxed_in": "r²SCAN", "before_relaxation": {"source": "a calculated one from the Alexandria database", "space_group": "R-3m", "cell": {"a": 7.955, "c": 19.975}, "sites": [["La", "3a", 0, 0, 0], ["La", "9e", 0.5, 0, 0], ["Y", "9d", 0.5, 0, 0.5], ["Sc", "3b", 0, 0, 0.5], ["S", "6c", 0, 0, 0.2434], ["S", "18h", 0.1626, 0.8374, 0.575]]}}, "notes_on_the_results": {"notes": ["Through its 6 S, La1 shares edges with 6 La and 6 Y, and corners with 6 Sc. Through its 6 S, La2 shares edges with 6 La, 4 Y and 2 Sc, and corners with 6 Y. Through its 6 S, Y shares edges with 6 La, 4 Y and 2 Sc, and corners with 6 La. Through its 6 S, Sc shares edges with 6 La and 6 Y, and corners with 6 La.", "The formation energy is relative to double hcp La, hcp Y (ferromagnetic in r²SCAN, unlike the real metal; the moments lower that metal by about 40 meV per Y atom), hcp Sc (ferromagnetic in r²SCAN, unlike the real metal; the moments lower that metal by about 40 meV per Sc atom) and orthorhombic S₈.", "No lower state came from starting with parallel spins."]}, "run_times": {"relaxation_and_ground_state": ["The learned potential PET-MAD, first guess at the structure, which DFT may not use (16 atoms): 10 s on 4 vCPUs (AMD EPYC).", "r²SCAN single point, 2 runs (16 atoms): 14 s (3×3×3 k-mesh, spin-polarised) and 14 s (108 k-points, light settings) on 4 vCPUs (AMD EPYC).", "r²SCAN single point, 3 runs (16 atoms): from 8 s (108 k-points, spin-polarised, light settings) to 17 s (700 k-points) on 16 vCPUs (AMD EPYC), summing to 34 s.", "r²SCAN relaxation (16 atoms, 5×5×5 k-mesh, 5 steps): 11 s on 16 vCPUs (AMD EPYC).", "r²SCAN single point with band energies (16 atoms, 5×5×5 k-mesh, bands at 90 k-points): 21 s on 16 vCPUs (AMD EPYC).", "Together these used 20 vCPU-minutes."]}}